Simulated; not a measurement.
{"formula": "Hf6Pd7Ga16", "space_group": "Fm-3m", "property": "orbital make-up of the electronic states", "method": {"name": "r²SCAN, with Löwdin's projections of the states", "program": "our DFT code", "known_error": "In our tests on 61 crystals, our DFT code and VASP agreed within 0.05 eV on a centre and 1 point on a share nine times in ten, but another choice of orbitals often changes a share by 10 to 60% of itself, and typically moves a centre by 0.1 eV, or by 0.3 for an early metal's d and 0.7 for a metal's p."}, "notes": ["Our DFT code projects the states on free atoms' orbitals, made orthogonal by Löwdin's method, and our own script averages over energy, so counts and shares are approximate.", "A shell's centre is the mean energy of the middle 80% of its filled states, over all its element's atoms, and its marks are the means around their 10% and 90% points. Its count includes its share of the bonds, so a formally empty shell has one too.", "Energies are from the Fermi level, and states are counted down to −12 eV, or −17 for Hf 5d, Ga 4s and Ga 4p. A shell may have gaps between its marks, so its centre is a mean and needn't be a level. Weight in a distant band can pull a mark far out, and the centre too.", "Densities of states are of both spins, and are converged to about 5%, except beside narrow peaks and in dips. Those at the Fermi level are averaged over about 0.1 eV, so beside a steep edge they take in its tail.", "The rest of the states lies in shells that aren't named, such as most elements' outer s, or in no orbital, as between the atoms. Most metals' empty p shells aren't projected on, so their neighbours' counts and shares take in part of that weight.", "These states are calculated without spin–orbit coupling, which would split Hf 5d."], "structure": {"cell": {"a": 12.35}, "sites": [["Hf", "24e", 0.3145, 0, 0], ["Pd", "4a", 0, 0, 0], ["Pd", "24d", 0, 0.25, 0.25], ["Ga", "32f", 0.1217, 0.1217, 0.1217], ["Ga", "32f", 0.3394, 0.3394, 0.3394]], "relaxed_in": "r²SCAN", "starting_structure": "a calculated one from the Materials Project"}, "values": {"filled_shells": {"Hf 5d": {"electrons_per_atom": 3.1, "centre_eV": -2.35, "lower_mark_eV": -6.6, "upper_mark_eV": -0.6}, "Pd 4d": {"electrons_per_atom": 9.2, "centre_eV": -4.35, "lower_mark_eV": -6.1, "upper_mark_eV": -2.5}, "Ga 4s": {"electrons_per_atom": 1.0, "centre_eV": -7.34, "lower_mark_eV": -10.5, "upper_mark_eV": -2.1}, "Ga 4p": {"electrons_per_atom": 2.2, "centre_eV": -4.19, "lower_mark_eV": -8.8, "upper_mark_eV": -1.1}}, "states_at_the_fermi_level_per_eV_per_atom": 0.16, "mean_states_per_eV_per_atom_in_ranges_from_the_fermi_level": {"−1.5 to 0 eV": 0.4, "−0.3 to 0 eV": 0.21, "0 to 0.3 eV": 0.23, "0 to 1.5 eV": 0.44}, "shares_at_the_fermi_level_percent": {"Hf 5d": 39, "Ga 4p": 37, "Pd 4d": 11, "Ga 4s": 7, "the rest": 6}, "states_at_the_fermi_level_per_eV_per_atom_of_its_element": {"Hf 5d": 0.3, "Pd 4d": 0.074, "Ga 4s": 0.021, "Ga 4p": 0.11}}, "ground_state": {"method": "r²SCAN", "program": "our DFT code", "energy_above_hull_meV_per_atom": 52, "magnetic_order": "none"}, "notes_on_the_results": {"notes": ["Within 1.5 eV of the Fermi level the density of states, per eV and atom and averaged over about 0.1 eV, is highest (0.76) at +1.00 eV. Within 1.5 eV of the Fermi level it is lowest (0.16) at the Fermi level."]}, "run_times": {"this_property": ["Our DFT code, r²SCAN single point with density of states (29 atoms, 5×5×5 k-mesh, 9×9×9 k-mesh for the density of states): 54 s on 16 vCPUs (AMD EPYC)."]}}